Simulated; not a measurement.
{"formula": "La2Ni3Ga", "space_group": "P6_3/mmc", "property": "Bader charges", "method": {"name": "r²SCAN, with Bader's analysis of the density", "program": "our DFT code", "known_error": "In our tests on over 100 crystals, our DFT code's and VASP's mean charges of an element differed by 0.01 e in the median, and by about 0.3 e at most, in perchlorates, where our DFT code's match a calculation with all the electrons."}, "notes": ["Sites are numbered by element in the order of the structure's list, and are given only where an element's atoms differ by 0.05 e or more.", "A Bader charge is not an oxidation state: in a salt it's usually smaller, and in an alloy it also counts how the atoms share the space.", "Our own script averages the atoms' charges, and gives any maximum of the density on a bond between two like atoms of a non-metal or metalloid to those atoms.", "Electrons between the atoms, as in an electride, count as an atom's unless the density has a maximum there."], "caution": "The crystal's structure or ground state is in some doubt; see the notes after the results.", "structure": {"cell": {"a": 4.133, "c": 16.426}, "sites": [["La", "4e", 0, 0, 0.1194], ["Ni", "2c", "1/3", "2/3", 0.25], ["Ni", "4f", "1/3", "2/3", 0.5012], ["Ga", "2d", "1/3", "2/3", 0.75]], "relaxed_in": "r²SCAN", "starting_structure": "a calculated one from the Alexandria database"}, "values": {"mean_charges_e": {"La": 1.43, "Ni": -0.78, "Ga": -0.53}, "charges_of_unlike_sites_e": {"Ni1": -0.84, "Ni2": -0.74}, "mean_basin_volumes_Å3": {"La": 22.4, "Ni": 18.8, "Ga": 20.5}}, "ground_state": {"method": "r²SCAN", "program": "our DFT code", "energy_above_hull_meV_per_atom": 57, "magnetic_order": "ferromagnetic", "kind_of_order_is_decided_in_this_method": false}, "notes_on_the_results": {"notes": ["The remaining notes are on the crystal's structure and ground state.", "The magnetic order is undecided, since the lowest states are too close to rank with confidence. DFT often gives a metal weak moments that the real one lacks, so this one's may not be real."]}, "run_times": {"this_property": ["Our DFT code, r²SCAN single point with Bader charges (12 atoms, 432 k-points, spin-polarised): 41 s on 16 vCPUs (Intel Xeon)."]}}